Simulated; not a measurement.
{"formula": "BaCaF4", "space_group": "P4/mmm", "property": "effective masses", "method": {"name": "r²SCAN without spin–orbit coupling or phonons, as the bare bands' conductivity masses, averaged over each edge's carriers at 300 K", "program": "The DFT code and BoltzTraP2 26.3.1", "known_error": "In our tests against HSE06 with spin–orbit coupling, r²SCAN's mean masses were 8% off for the electrons of 12 semiconductors and 13% off for the holes of nine, which were mostly too light."}, "notes": ["A carrier's mass is the harmonic mean over directions.", "The distance to the next band is the least at one k-point, among the states within 0.1 eV of the edge.", "Coordinates of k are in the reciprocal axes of the conventional cell.", "The remaining notes are on the crystal's structure and ground state.", "The gap of a halide in r²SCAN is typically 25 to 35% too narrow, by our tests."], "caution": "Some of these results are doubtful; see the notes after them.", "structure": {"cell": {"a": 4.072, "c": 5.965}, "sites": [["Ba", "1a", 0, 0, 0], ["Ca", "1d", 0.5, 0.5, 0.5], ["F", "4i", 0, 0.5, 0.2772]], "relaxed_in": "r²SCAN", "starting_structure": "a calculated one from the Alexandria database"}, "values": {"electron_mass_mₑ": 0.69, "electron_masses_by_direction_mₑ": {"in the ab plane": 0.62, "along c": 0.87}, "electron_density_of_states_mass_mₑ": 0.68, "effective_density_of_conduction_states_at_300_K_per_cm3": 1.4e+19, "conduction_bottom_at": "Γ", "distance_to_the_next_conduction_band_eV": 1.63, "hole_mass_mₑ": 2.9, "hole_masses_by_direction_mₑ": {"in the ab plane": 3.7, "along c": 2.0}, "hole_density_of_states_mass_mₑ": 8.6, "effective_density_of_valence_states_at_300_K_per_cm3": 6.3e+20, "valence_top_at": "near k = (0.32, 0.32, 0.5)", "distance_to_the_next_valence_band_eV": 0.04}, "ground_state": {"method": "r²SCAN", "program": "dft", "energy_above_hull_meV_per_atom": 63, "magnetic_order": "none"}, "notes_on_the_results": {"notes": ["HSE06 puts the valence top at X, so the holes' masses may differ from these."]}, "run_times": {"this_property": ["r²SCAN single point with band energies, 6 runs (6 atoms, 96 k-points): from 5 s (bands at 1 k-point) to 14 s (bands at 281 k-points) on 4 vCPUs (AMD EPYC), summing to 61 s.", "BoltzTraP2, band interpolation and Boltzmann transport (6 atoms, 7 bands, 554 irreducible k-points): 8 s on 4 vCPUs (AMD EPYC).", "Together these used 4.6 vCPU-minutes."]}}